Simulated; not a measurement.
{"formula": "C16H13FN2O6", "space_group": "P2_1", "property": "band gap", "method": {"name": "HSE06, without phonons or spin–orbit coupling, but for the values that name the coupling", "program": "dft", "known_error": "In our tests on crystals of molecules or rare-gas atoms, HSE06's gap was 2 to 4.6 eV narrower than our G₀W₀'s and 3.8 narrower than one measured band gap, though 0.3 above one edge of absorption."}, "notes": ["HSE06's band edges were sought on its k-mesh, at points where the ground state's bands lie at or near their edges, and where its own levels pointed to a narrower gap. So a place that symmetry doesn't fix is usually taken from those bands, and is only rough.", "Coordinates of k are in the reciprocal axes of the conventional cell."], "caution": "The crystal's structure or ground state is in some doubt; see the notes after the results.", "values": {"band_gap_eV": 4.54, "gap_type": "direct", "valence_top_at": "near k = (0.3, 0.42, 0.2)", "conduction_bottom_at": "near k = (0.3, 0.42, 0.2)", "least_direct_gap_eV": 4.54, "band_gap_with_spin_orbit_eV": 4.54}, "structure": {"cell": {"a": 7.194, "b": 5.486, "c": 18.371, "beta": 103.42}, "sites": [["C", "2a", -0.0212, 0, 0.137], ["C", "2a", -0.0196, 0.2031, 0.0917], ["C", "2a", 0.107, 0.6692, 0.4119], ["C", "2a", 0.1265, 0.8312, 0.1471], ["C", "2a", 0.1282, 0.2341, 0.0551], ["C", "2a", 0.1837, 0.6577, 0.3465], ["C", "2a", 0.2076, 0.643, 0.6859], ["C", "2a", 0.2813, 0.5184, 0.6287], ["C", "2a", 0.2766, 0.865, 0.1115], ["C", "2a", 0.2753, 0.0652, 0.0644], ["C", "2a", 0.3118, 0.0319, 0.4492], ["C", "2a", 0.3172, 0.816, 0.3352], ["C", "2a", 0.3479, 0.845, 0.7156], ["C", "2a", 0.3927, 0.8833, 0.7988], ["C", "2a", 0.4628, 0.6517, 0.6247], ["C", "2a", 0.4415, 0.6959, 0.1231], ["H", "2a", 0.1351, 0.8352, 0.9167], ["H", "2a", 0.0576, 0.6572, 0.6855], ["H", "2a", 0.1395, 0.4694, 0.8367], ["H", "2a", 0.1126, 0.9035, 0.5014], ["H", "2a", 0.1246, 0.6708, 0.1811], ["H", "2a", 0.1278, 0.3897, 0.0188], ["H", "2a", 0.1996, 0.4239, 0.58], ["H", "2a", 0.2685, 0.9576, 0.8157], ["H", "2a", 0.2922, 0.0134, 0.6868], ["H", "2a", 0.3797, 0.8071, 0.287], ["H", "2a", 0.3896, 0.0875, 0.0355], ["H", "2a", 0.4376, 0.7139, 0.8291], ["H", "2a", 0.4341, 0.7788, 0.5776], ["O", "2a", 0.0099, 0.0242, 0.5734], ["O", "2a", 0.293, 0.4058, 0.7005], ["O", "2a", 0.3666, 0.1932, 0.4949], ["O", "2a", 0.4418, 0.1892, 0.915], ["O", "2a", 0.4514, 0.5532, 0.1837], ["O", "2a", 0.4803, 0.2737, 0.306], ["N", "2a", 0.1743, 0.8658, 0.4574], ["N", "2a", 0.3811, -0.0013, 0.3855], ["F", "2a", 0.1158, 0.4826, 0.2968]], "relaxed_in": "r²SCAN+rVV10", "starting_structure": "a measured one from the Crystallography Open Database"}, "ground_state": {"method": "r²SCAN+rVV10", "program": "dft", "energy_above_hull_meV_per_atom": 296, "band_gap_eV": 3.68, "magnetic_order": "none"}, "notes_on_the_results": {"notes": ["Spin–orbit coupling doesn't change the gap in r²SCAN on this structure, and so is taken not to change HSE06's.", "The remaining notes are on the crystal's structure and ground state.", "The crystal's relaxation moved far from the starting structure.", "Its volume ends 8% smaller than in the measured structure from which it began. The calculation leaves out thermal and zero-point expansion."]}, "run_times": {"this_property": ["HSE06 single point with band energies (76 atoms, 8 k-points, bands at 6 k-points): 3.2 min on 16 vCPUs (Intel Xeon).", "r²SCAN single point, 2 runs (76 atoms): 24 s (18 k-points) and 69 s (60 k-points) on 16 vCPUs (Intel Xeon).", "r²SCAN single point with band energies, 3 runs (76 atoms, 18 k-points): from 18 s (bands at 8 k-points) to 58 s (bands at 41 k-points) on 16 vCPUs (Intel Xeon), summing to 2.1 min.", "r²SCAN+SOC single point with band energies (76 atoms, 18 k-points, with a search for the band edges over many further k-points): 6.9 min on 16 vCPUs (Intel Xeon).", "Together these used 3.7 vCPU-hours.", "Of these, the runs added for a study of the band edges with spin–orbit coupling (methods run: r²SCAN, r²SCAN+SOC) used 2.8 vCPU-hours.", "A calculation may also rest on runs that weren't added for it."]}}